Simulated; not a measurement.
{"material": "a (001) superlattice of perovskite SrTiO₃ and SrZrO₃, with 2 and 2 planes of cations in turn, stress-free", "wanted": "its permittivity, soft modes and gap, as a capacitor's dielectric", "series": ["a (001) superlattice of perovskite SrTiO₃ and another oxide, with 2 and 2 planes of cations in turn, stress-free: that oxide changes", "a (001) superlattice of perovskite SrTiO₃ and SrZrO₃, stress-free: the number of planes of each changes", "a (hkl) superlattice of perovskite SrTiO₃ and SrZrO₃, with 2 and 2 planes of cations in turn, stress-free: the layers' plane changes"], "method": "Plane-wave PAW DFT in VASP 6.6.1 (a patched build, r10), at 0 K and without spin, in a neutral periodic cell, Sr₁₆Ti₈Zr₈O₄₈. It has a cutoff of 600 eV, mostly the GW potentials, a correction for Pulay stress, and 4 k-points, moved a quarter of a step off Γ. The learned potential PET-MAD searched for distortions from 34 shaken starts, and PBEsol relaxed its lowest 3 minima and went on from the lowest. Each functional relaxed the atoms and the lattice itself, and went on downhill wherever a vibration at Γ was unstable, alone or with a strain, whose stiffness was taken from the learned potential. So only distortions with this cell's period were tried. Force constants are by central differences: along all 237 directions in PBEsol, and along the soft and polar ones (31 in r²SCAN+rVV10 and 32 in the LDA) in the others, with PBEsol's between the rest. Optical permittivities and Born charges are by perturbation theory, which VASP doesn't have for meta-GGAs. So each permittivity that is labelled r²SCAN+rVV10 has that functional's structure and forces, but PBEsol's optical part and Born charges on that structure. For fields of 1 MV/cm, the atoms are relaxed at fixed strain under the field's forces on their zero-field Born charges, with the symmetry that the field leaves. Gaps are on a finer mesh through Γ. A hybrid's is for the r²SCAN+rVV10 structure, as PBEsol's gap there plus the hybrid's change from it on a coarse mesh. The dielectric-dependent hybrid is PBE0 with its share of exact exchange set to 1 over PBEsol's mean optical permittivity there.", "definitions": "Permittivities are relative and at fixed strain, for one domain with classical ions at 0 K, and have no part from moving walls, hopping defects or carriers. a, b and c are the conventional axes of the ideal perovskite structure, as this cell deforms them. Where it shears them, values along a, b and c are along the three perpendicular directions that lie nearest to them. A mean is a third of the trace. A numerical range is for every force constant being 0.1 eV/Å² stiffer or softer, and a permittivity is given as over a value where a direction that carries a dipole is too flat to resolve. The permittivity between two fields is the change in electric displacement over the change in field, each applied to the relaxed cell. An axis's soft mode is the lowest transverse vibration that gives at least a tenth of the ions' permittivity along it, or else the one that gives most. Where several give about a tenth, a slight change in the forces can change which that is. A negative frequency is an imaginary one. A polar distortion is one that allows a polarisation which the ions on their ideal sites wouldn't, and may be only a dopant's off-centring. Shifts are from the nearest ideal sites, less the anions' mean shift. Their polarisation has no part from the electrons, and includes that of the atoms that move around a dopant or vacancy, which isn't ferroelectricity. Space groups hold within 0.012 Å, and coordinations are Hoppe's effective ones. A cell's framework is the bonds of the cations on Ti's sites, up to 1.3 times each one's mean length. The cell counts as its phase while it keeps most of the ideal framework's bonds, gains few others, and keeps roughly its shape, so it may be tilted, distorted, or rebuilt around a dopant.", "known_errors": ["Against measurements, where the first method is judged by marks that were set beforehand. In these checks alone, a cell with any polar distortion counts as having a 1/ε of 0, since none of the measured crystals is ferroelectric.", "1/ε of titanates and KTaO₃ at room temperature, in r²SCAN+rVV10, PBEsol and the LDA: 5 values are off by a mean 46%, 61% and 32%, or with signs −43%, −61% and −12% (mark 20%). That misses. Scored again afterwards, with each polar cell's own permittivity: 5 values are off by a mean 36%, 42% and 32%, or with signs −33%, −41% and −12%.", "1/ε of rutile, titanates and BaZrO₃ under 50 K, in r²SCAN+rVV10, PBEsol and the LDA: 6 values are off by a mean 32%, 49% and 31%, or with signs −27%, −49% and −2.7% (mark 20%). That misses.", "1/ε between undoped oxides or their axes, in r²SCAN+rVV10, PBEsol and the LDA: 20 changes are off by 23%, 24% and 26% of their mean size (mark 50%); the sign is right in 20, 20 and 20 of 20 (mark 80%). That passes. Scored again afterwards, with each polar cell's own permittivity: 20 changes are off by 24%, 26% and 26% of their mean size; the sign is right in 20, 19 and 20 of 20.", "Whether a crystal, alloy or strained film is ferroelectric when cold, in r²SCAN+rVV10, PBEsol and the LDA: it's right in 17, 15 and 17 of 19 (mark 80%). That passes.", "SrTiO₃'s permittivity between ±1 MV/cm at room temperature, from a fit that is probably extrapolated, and which of two directions in rutile a field lowers more, in r²SCAN+rVV10, PBEsol and the LDA: 1 value is off by 39%, 54% and 17%, or with signs 39%, 54% and 17% (mark 30%); the sign is right in 1, 1 and 1 of 1 (mark 100%). That misses.", "Undoped oxides' soft modes at room temperature, in r²SCAN+rVV10, PBEsol and the LDA: 11 values are off by a mean 17%, 27% and 15%, or with signs −14%, −27% and −9% (mark 15%). That misses.", "Undoped oxides' lattice constants at room temperature, in r²SCAN+rVV10, PBEsol and the LDA: 12 values are off by a mean 0.2%, 0.3% and 1.2%, or with signs −0.2%, −0.3% and −1.2% (mark 0.5%). That passes.", "Undoped oxides' optical permittivity, which for the first method is PBEsol's on its structure, in r²SCAN+rVV10, PBEsol and the LDA: 7 values are off by a mean 15%, 16% and 15%, or with signs 15%, 16% and 15% (mark 10%). That misses.", "Undoped oxides' gaps, mostly optical ones, in HSE06, the dielectric-dependent hybrid, r²SCAN+rVV10, PBEsol and the LDA: 18 values are off by a mean 8%, 6%, 29%, 42% and 40%, or with signs −2.6%, 3.0%, −29%, −42% and −40% (mark 10%); 11 changes are off by 38%, 20%, 38%, 48% and 43% of their mean size (mark 50%); the sign is right in 10, 11, 10, 9 and 10 of 11 (mark 80%). That passes.", "No superlattice has a check against measurements.", "Undoped SrTiO₃ is slightly ferroelectric here in r²SCAN+rVV10 and PBEsol, but not in the LDA, so a change that undoes this can raise its permittivity. The real crystal isn't polar even when cold, because of its ions' quantum motion, which is left out here.", "A ferroelectric cell's permittivity is that of one frozen domain. So a dopant or strain that makes it more polar can lower it here, and yet raise it at room temperature, by bringing the Curie point nearer. No such permittivity has a check against measurements.", "A finer k-mesh moved a soft mode's force constant by up to 0.1 eV/Å² in rutile, anatase and SrTiO₃, which is about 3% of a permittivity of 100, and 30% of one of 1,000. Equivalent axes can differ by as much. Four cases were repeated whole on finer meshes, which moved their gaps by under 1%.", "In the first 63 repeats in Quantum ESPRESSO, with other potentials, PBEsol's 1/ε differed by a median 3%. Soft crystals differed more: KTaO₃'s permittivity was about 330 here and 2,500 there, and BaO's 109 and 75.", "The learned potential slightly favours polar forms. Of the first 135 cells that were searched again from another seed, two ended lower, by 1 and 4 meV per formula unit. "], "doubts": ["Some of these results are doubtful; see the notes after them."], "static_permittivity_normal_to_the_layers": {"r²SCAN+rVV10": 49.8, "PBEsol": 56.3, "LDA": 53.6}, "static_permittivity_along_a_b_c": {"r²SCAN+rVV10": [35.8, 35.8, 49.8], "PBEsol": [37.0, 37.0, 56.3], "LDA": [38.3, 38.3, 53.6]}, "mean_static_permittivity": {"r²SCAN+rVV10": 40.5, "PBEsol": 43.5, "LDA": 43.4}, "principal_static_permittivities": {"r²SCAN+rVV10": [32.4, 39.3, 49.8], "PBEsol": [33.6, 40.5, 56.3], "LDA": [34.6, 42.1, 53.6]}, "optical_permittivity_along_a_b_c": {"PBEsol on the r²SCAN+rVV10 structure": [5.04, 5.04, 5.21], "PBEsol": [5.03, 5.03, 5.19], "LDA": [5.11, 5.11, 5.23]}, "normal to the layers": {"static_permittivity's_numerical_range": {"r²SCAN+rVV10": [48.2, 51.6], "PBEsol": [53.9, 59.1], "LDA": [51.3, 56.2]}, "permittivity_between_fields_of_±1_MV_per_cm": {"r²SCAN+rVV10": 49.4, "PBEsol": 56.9, "LDA": 53.3}, "polarisation_gained_in_each_field_uC_per_cm2": {"r²SCAN+rVV10": [4.29, 4.29], "PBEsol": [4.95, 4.95], "LDA": [4.63, 4.63]}, "energy_stored_in_each_field_J_per_cm3": {"r²SCAN+rVV10": [2.13, 2.13], "PBEsol": [2.47, 2.47], "LDA": [2.31, 2.31]}}, "soft_mode_along_a_b_c_per_cm": {"r²SCAN+rVV10": [262, 262, 115], "PBEsol": [146, 146, 104], "LDA": [154, 154, 100]}, "its_share_of_the_ions'_permittivity": {"r²SCAN+rVV10": [0.15, 0.15, 0.23], "PBEsol": [0.12, 0.12, 0.32], "LDA": [0.12, 0.12, 0.13]}, "the_cell's_lowest_and_highest_optical_vibration_per_cm": {"PBEsol": [66, 800]}, "gap_eV": {"r²SCAN+rVV10": 3.1, "PBEsol": 2.75, "LDA": 2.6, "HSE06": 4.26, "dielectric-dependent hybrid": 4.49}, "dielectric-dependent_hybrid's_share_of_exact_exchange": 0.196, "space_group": {"r²SCAN+rVV10": "Pmc2_1, with a polar distortion", "PBEsol": "Pmc2_1, with a polar distortion", "LDA": "Pmc2_1, with a polar distortion"}, "a_b_c_A": {"r²SCAN+rVV10": [4.02, 4.02, 3.989], "PBEsol": [4.016, 4.016, 3.974], "LDA": [3.971, 3.971, 3.947]}, "angles_deg": {"r²SCAN+rVV10": [90.0, 90.0, 90.2], "PBEsol": [90.0, 90.0, 90.3], "LDA": [90.0, 90.0, 90.2]}, "volume_per_formula_unit_A3": {"r²SCAN+rVV10": 64.46, "PBEsol": 64.09, "LDA": 62.24}, "mean_polar_shift_of_Ti_along_a_b_c_A": {"r²SCAN+rVV10": [-0.131, 0.131, 0.0], "PBEsol": [-0.136, 0.136, 0.0], "LDA": [-0.121, 0.121, 0.0]}, "polarisation_of_the_ions'_shifts_by_formal_charges_uC_per_cm2": {"r²SCAN+rVV10": 13.0, "PBEsol": 13.9, "LDA": 11.9}, "mean_angle_at_the_anions_that_join_octahedra_deg": {"r²SCAN+rVV10": 161.1, "PBEsol": 160.2, "LDA": 160.0}, "what_explains_them_in_r²SCAN+rVV10": {"by_element": {"Sr": {"mean_bond_A": 2.702, "shortest_bond_A": 2.511, "coordination": 9.3, "largest_shift_A": 0.26, "mean_PBEsol_born_charge_along_a_b_c_e": [2.53, 2.53, 2.53]}, "Ti": {"mean_bond_A": 1.933, "shortest_bond_A": 1.858, "coordination": 5.1, "largest_shift_A": 0.2, "mean_PBEsol_born_charge_along_a_b_c_e": [5.73, 5.73, 6.03]}, "Zr": {"mean_bond_A": 2.081, "shortest_bond_A": 2.06, "coordination": 6.0, "largest_shift_A": 0.09, "mean_PBEsol_born_charge_along_a_b_c_e": [6.01, 6.01, 6.46]}, "O": {"largest_shift_A": 0.57, "mean_PBEsol_born_charge_along_a_b_c_e": [-2.8, -2.8, -2.92]}}, "framework's_bonds": {"ideal": 96, "lost": 0, "new": 0}, "valence_edge": {"over_the_mean_potential_at_the_oxygen_cores_eV": 121.84, "elements'_shares": {"O": 0.97}}, "conduction_edge": {"over_the_mean_potential_at_the_oxygen_cores_eV": 124.94, "elements'_shares": {"Ti": 0.84, "O": 0.12}}}, "changes": {"from": "perovskite SrTiO₃, stress-free", "1000 over the mean static permittivity": {"r²SCAN+rVV10": 23.2, "PBEsol": 19.9, "LDA": 21.5, "methods_agree_on_the_sign": "yes"}, "the gap, in eV": {"r²SCAN+rVV10": 0.72, "PBEsol": 0.63, "LDA": 0.62, "HSE06": 0.77, "dielectric-dependent hybrid": 1.07, "methods_agree_on_the_sign": "yes"}}, "r²SCAN+rVV10_structure": {"cell_A": [[8.039, -0.014, 0.0], [-0.014, 8.039, 0.0], [0.0, 0.0, 15.958]], "fractional_positions": {"Sr": "0.9900 0.0077 0.0136; 0.9906 0.0123 0.2500; 0.9900 0.0077 0.4864; 0.0138 0.9825 0.7500; 0.9923 0.5100 0.0136; 0.9877 0.5094 0.2500; 0.9923 0.5100 0.4864; 0.0175 0.4862 0.7500; 0.4923 0.0100 0.0136; 0.4877 0.0094 0.2500; 0.4923 0.0100 0.4864; 0.5175 0.9862 0.7500; 0.4900 0.5077 0.0136; 0.4906 0.5123 0.2500; 0.4900 0.5077 0.4864; 0.5138 0.4825 0.7500", "Ti": "0.2372 0.2638 0.1304; 0.2372 0.2638 0.3696; 0.2362 0.7628 0.1304; 0.2362 0.7628 0.3696; 0.7362 0.2628 0.1304; 0.7362 0.2628 0.3696; 0.7372 0.7638 0.1304; 0.7372 0.7638 0.3696", "Zr": "0.2510 0.2464 0.6196; 0.2510 0.2464 0.8804; 0.2536 0.7490 0.6196; 0.2536 0.7490 0.8804; 0.7536 0.2490 0.6196; 0.7536 0.2490 0.8804; 0.7510 0.7464 0.6196; 0.7510 0.7464 0.8804", "O": "0.2810 0.2644 0.0113; 0.0065 0.2470 0.1211; 0.2530 0.9935 0.1211; 0.2391 0.2225 0.2500; 0.0065 0.2470 0.3789; 0.2530 0.9935 0.3789; 0.2810 0.2644 0.4887; 0.0020 0.3056 0.6053; 0.1944 0.9980 0.6053; 0.2165 0.2267 0.7500; 0.0020 0.3056 0.8947; 0.1944 0.9980 0.8947; 0.2356 0.7190 0.0113; 0.0062 0.7532 0.1405; 0.2468 0.4938 0.1405; 0.2775 0.7609 0.2500; 0.0062 0.7532 0.3595; 0.2468 0.4938 0.3595; 0.2356 0.7190 0.4887; 0.0017 0.6954 0.6334; 0.3046 0.4983 0.6334; 0.2733 0.7835 0.7500; 0.0017 0.6954 0.8666; 0.3046 0.4983 0.8666; 0.7356 0.2190 0.0113; 0.5062 0.2532 0.1405; 0.7468 0.9938 0.1405; 0.7775 0.2609 0.2500; 0.5062 0.2532 0.3595; 0.7468 0.9938 0.3595; 0.7356 0.2190 0.4887; 0.5017 0.1954 0.6334; 0.8046 0.9983 0.6334; 0.7733 0.2835 0.7500; 0.5017 0.1954 0.8666; 0.8046 0.9983 0.8666; 0.7810 0.7644 0.0113; 0.5065 0.7470 0.1211; 0.7530 0.4935 0.1211; 0.7391 0.7225 0.2500; 0.5065 0.7470 0.3789; 0.7530 0.4935 0.3789; 0.7810 0.7644 0.4887; 0.5020 0.8056 0.6053; 0.6944 0.4980 0.6053; 0.7165 0.7267 0.7500; 0.5020 0.8056 0.8947; 0.6944 0.4980 0.8947"}}, "notes_on_the_results": {"doubts": ["In r²SCAN+rVV10, PBEsol and the LDA the cell is polar, so its permittivity may be a frozen ferroelectric's, and far from that at room temperature."]}, "run_times": ["a search with the learned potential PET-MAD, 3 runs (20 to 80 atoms): 70 to 419 s each on 16 vCPUs (AMD EPYC, Intel Xeon).", "PBEsol relaxation in VASP, 8 runs (80 atoms): 780 to 1,770 s each on 32 vCPUs (AMD EPYC, Intel Xeon).", "PBEsol forces on displaced atoms in VASP, 9 runs (80 atoms): 2,216 to 5,015 s each on 32 vCPUs (AMD EPYC, Intel Xeon).", "r²SCAN+rVV10 relaxation in VASP, 2 runs (80 atoms): 2,588 to 3,444 s each on 32 vCPUs (AMD EPYC).", "PBEsol permittivity and Born charges by perturbation theory in VASP, 2 runs (80 atoms): 10,463 to 12,837 s each on 32 vCPUs (AMD EPYC, Intel Xeon).", "r²SCAN+rVV10 forces on displaced atoms in VASP, 10 runs (80 atoms): 1,305 to 2,320 s each on 32 vCPUs (AMD EPYC, Intel Xeon).", "r²SCAN+rVV10 relaxation under constant forces in VASP (80 atoms): 3,718 s on 32 vCPUs (AMD EPYC).", "r²SCAN+rVV10 levels on a fine mesh in VASP (80 atoms): 2,726 s on 32 vCPUs (AMD EPYC).", "PBEsol relaxation under constant forces in VASP (80 atoms): 1,002 s on 32 vCPUs (AMD EPYC).", "PBEsol levels on a fine mesh in VASP, 2 runs (80 atoms): 1,746 to 4,867 s each on 32 vCPUs (AMD EPYC, Intel Xeon).", "LDA relaxation in VASP, 2 runs (80 atoms): 840 to 1,493 s each on 32 vCPUs (AMD EPYC).", "LDA forces on displaced atoms in VASP, 3 runs (80 atoms): 1,769 to 3,753 s each on 32 vCPUs (AMD EPYC, Intel Xeon).", "LDA permittivity and Born charges by perturbation theory in VASP (80 atoms): 17,194 s on 32 vCPUs (AMD EPYC).", "LDA relaxation under constant forces in VASP (80 atoms): 1,727 s on 32 vCPUs (AMD EPYC).", "LDA levels on a fine mesh in VASP (80 atoms): 2,271 s on 32 vCPUs (Intel Xeon).", "HSE06 single point in VASP, 3 runs (20 to 80 atoms): 371 to 6,063 s each on 32 vCPUs (AMD EPYC).", "dielectric-dependent hybrid single point in VASP (80 atoms): 5,091 s on 32 vCPUs (Intel Xeon).", "PBEsol relaxation in VASP, 4 runs (20 atoms): 110 to 316 s each on 16 vCPUs (AMD EPYC).", "PBEsol forces on displaced atoms in VASP, 4 runs (20 atoms): 511 to 1,289 s each on 16 vCPUs (AMD EPYC, Intel Xeon).", "r²SCAN+rVV10 relaxation in VASP, 3 runs (20 atoms): 293 to 1,237 s each on 16 vCPUs (AMD EPYC).", "PBEsol permittivity and Born charges by perturbation theory in VASP, 2 runs (20 atoms): 721 to 1,308 s each on 16 vCPUs (AMD EPYC).", "r²SCAN+rVV10 forces on displaced atoms in VASP, 5 runs (20 atoms): 593 to 840 s each on 16 vCPUs (AMD EPYC, Intel Xeon).", "LDA relaxation in VASP, 2 runs (20 atoms): 265 to 856 s each on 16 vCPUs (AMD EPYC).", "LDA forces on displaced atoms in VASP, 4 runs (20 atoms): 135 to 689 s each on 16 vCPUs (AMD EPYC).", "PBEsol levels on a fine mesh in VASP, 2 runs (20 atoms): 176 to 223 s each on 16 vCPUs (AMD EPYC)."]}